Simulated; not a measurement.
{"series": "CHCF*, on the clean faces of conductors", "what_changes": "the face", "about": "These values are gathered from the members' own records, and the series may have further members that aren't given here. A pair of members is compared in the methods that have both. The methods disagree on it if two put it in opposite orders, each by more than any stated margin, and it's otherwise too close to tell if one is within that margin. Signs are counted likewise. A percentage is null where the mean size is within the margin. Agreement between methods doesn't show that they're right.", "quantities": [{"quantity": "the energy of CHCF(g) → CHCF*, in eV", "methods_and_checks": ["Plane-wave PAW DFT. rev-vdW-DF2 made the structures and vibrations, from starts that learned potentials proposed, and r²SCAN+rVV10, optB88-vdW and RPBE are single points on those structures. optB88-vdW is close kin to rev-vdW-DF2, so their agreement shows little, and RPBE has no dispersion, so it binds large fragments too weakly. A star marks what is adsorbed. Each fragment is alone in its cell on a clean face, where a film that grows is crowded and rough. Energies are electronic, with no zero-point energy unless they say so. Against 9 binding energies of H, O and small molecules on Ru, Rh and Ir, derived from measurements, the mean absolute error was 0.33 eV (29% of the mean size) in rev-vdW-DF2, 0.49 (43%) in r²SCAN+rVV10, 0.33 (29%) in optB88-vdW and 0.29 (25%) in RPBE. In rev-vdW-DF2, all of them were too strong. RPBE's error is mostly that of NH₃ and two alkanes, which it binds too weakly or not at all. In rev-vdW-DF2, 7 differences between them of over 0.2 eV (0.61 on average) were 25% off, and 100% had the right sign. So rev-vdW-DF2 missed our pass mark (0.2 eV and 25%, with differences under 50% off and 85% right in sign). Trends between faces are barely tested. No measured case had a halogen, a precursor or a large ligand, or was on Mo or a compound."], "members": [{"member": "Ir(100)", "rev-vdW-DF2": -4.43, "r²SCAN+rVV10": -4.82, "optB88-vdW": -4.3, "RPBE": -3.64}, {"member": "Ir(111)", "rev-vdW-DF2": -3.73, "r²SCAN+rVV10": -4.12, "optB88-vdW": -3.59, "RPBE": -2.94}], "agreement": {"margin": 0.05, "all methods but RPBE": {"on_each_member's_sign": {"agree": 2, "disagree": 0}, "on_each_pair's_order": {"agree": 1, "disagree": 0}}, "all methods": {"on_each_member's_sign": {"agree": 2, "disagree": 0}, "on_each_pair's_order": {"agree": 1, "disagree": 0}}, "r²SCAN+rVV10 against rev-vdW-DF2": {"on_each_member's_sign": {"agree": 2, "disagree": 0}, "on_each_pair's_order": {"agree": 1, "disagree": 0}, "mean_difference": -0.39, "mean_absolute_difference_as_percent_of_the_mean_size": 9.6, "mean_absolute_difference_in_changes_between_members_as_percent_of_their_mean_size": 0.0}, "optB88-vdW against rev-vdW-DF2": {"on_each_member's_sign": {"agree": 2, "disagree": 0}, "on_each_pair's_order": {"agree": 1, "disagree": 0}, "mean_difference": 0.135, "mean_absolute_difference_as_percent_of_the_mean_size": 3.3, "mean_absolute_difference_in_changes_between_members_as_percent_of_their_mean_size": 1.4}, "RPBE against rev-vdW-DF2": {"on_each_member's_sign": {"agree": 2, "disagree": 0}, "on_each_pair's_order": {"agree": 1, "disagree": 0}, "mean_difference": 0.79, "mean_absolute_difference_as_percent_of_the_mean_size": 19.4, "mean_absolute_difference_in_changes_between_members_as_percent_of_their_mean_size": 0.0}}}]}